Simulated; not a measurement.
{"formula": "MgMnPt6", "space_group": "P4/mmm", "property": "electric field gradients and quadrupole couplings", "method": {"name": "r²SCAN", "program": "dft", "known_error": "These runs use the DFT code's usual PAW data, as the ground state did."}, "notes": ["The gradients are for atoms at rest. Vzz is the tensor's principal value of largest size. A coupling is the size of eQVzz/h, for the isotope's tabulated quadrupole moment Q (Stone, IAEA, INDC(NDS)-0833, 2021). A site's number counts its element's sites in the structure's order.", "Spin–orbit coupling is left out, which can move the gradients at and beside Pt. In our tests it moved some heavy elements' by next to nothing, and Bi's in Bi₂Se₃ by over half.", "The gradients are those of the magnetic state, whose order, uneven filling of the orbitals or slight distortion can give a site a gradient or an asymmetry that the structure's symmetry forbids. Where it makes a site's atoms differ, the largest is given. An NQR line leaves out the hyperfine field of that order, which would split it.", "The remaining notes are on the crystal's structure and ground state.", "r²SCAN can give a metal moments that are too large, or that the real one lacks, and can choose the wrong order."], "caution": "Some of these results are doubtful; see the notes after them.", "values": {"sites": {"Mg": {"Vzz_1e21_V_per_m2": 0.03}, "Mn": {"Vzz_1e21_V_per_m2": -0.41, "asymmetry": 0.0, "isotope": "55Mn", "quadrupole_coupling_size_MHz": 3.25, "highest_NQR_line_MHz": 0.976}, "Pt1": {"Vzz_1e21_V_per_m2": -6.38, "asymmetry": 0.0, "Vzz_axis": "along c"}, "Pt2": {"Vzz_1e21_V_per_m2": -5.46, "asymmetry": 0.0, "Vzz_axis": "along c"}, "Pt3": {"Vzz_1e21_V_per_m2": -5.6, "asymmetry": 0.07, "Vzz_axis": "at right angles to c"}}}, "structure": {"cell": {"a": 3.916, "c": 7.847}, "sites": [["Mg", "1a", 0, 0, 0], ["Mn", "1b", 0, 0, 0.5], ["Pt", "1c", 0.5, 0.5, 0], ["Pt", "1d", 0.5, 0.5, 0.5], ["Pt", "4i", 0, 0.5, 0.2521]], "relaxed_in": "r²SCAN", "starting_structure": "a calculated one from the Alexandria database"}, "ground_state": {"method": "r²SCAN", "program": "dft", "energy_above_hull_meV_per_atom": 0, "magnetic_order": "ferromagnetic"}, "notes_on_the_results": {"notes": ["By Löwdin's projections in the DFT code, Pt1's d orbitals hold 9.10 electrons, and dxy + dx²−y² − (dxz + dyz)/2 − dz² is +0.15, with z along the axis of Vzz; Pt2's d orbitals hold 9.01 electrons, and dxy + dx²−y² − (dxz + dyz)/2 − dz² is +0.09, with z along the axis of Vzz; Pt3's d orbitals hold 9.05 electrons, and dxy + dx²−y² − (dxz + dyz)/2 − dz² is +0.11, with z along the axis of Vzz. These counts move charge from anions to cations, so they compare only between sites with like neighbours, and to about 0.03 electron. A positive imbalance makes Vzz more positive, but uneven p orbitals, which aren't counted, often outweigh it.", "The gradient at Pt1, Pt2 and Pt3 is what is left of large parts that cancel.", "At Mg and Mn, a coarser mesh of k-points may change the gradient by up to a quarter, or by 0.04 × 10²¹ V/m² where it is small.", "We haven't compared a gradient at Pt1, Pt2 and Pt3 with measurement, so the known error doesn't cover it.", "At Mg the asymmetry comes out as 0.00, and 25Mg's coupling and highest NQR line as 0.147 and 0.044 MHz. Only Vzz is given as a value, and it shows only that the gradient is near zero, since in a metal so small a one may be mostly the k-mesh's noise."]}, "run_times": {"this_property": ["r²SCAN single point with electric field gradients (8 atoms, 3,150 k-points, spin-polarised): 72 s on 16 vCPUs (Intel Xeon).", "r²SCAN single point with electric field gradients on a coarser k-mesh as a check (8 atoms, 1,536 k-points, spin-polarised): 2.5 min on 4 vCPUs (Intel Xeon).", "r²SCAN single point (8 atoms, 784 k-points, spin-polarised): 68 s on 4 vCPUs (AMD EPYC).", "Together these used 34 vCPU-minutes."]}}